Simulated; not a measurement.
{"formula": "AgScTiS4", "space_group": "Imma", "property": "effective masses", "method": {"name": "r²SCAN without spin–orbit coupling or phonons, as the bare bands' conductivity masses, averaged over each edge's carriers at 300 K", "program": "The DFT code and BoltzTraP2 26.3.1", "known_error": "Our tests don't cover masses that fail their checks, or that are from a gap under 0.1 eV."}, "notes": ["Carrier masses, by BoltzTraP2 on the DFT code's bands in r²SCAN without spin–orbit coupling, whose gap is 0.08 eV. They are averaged over the carriers in all of a band edge's valleys at 300 K, with one relaxation time. The figures in these notes are only a guide, and aren't given as values.", "The remaining notes are on the crystal's structure and ground state.", "r²SCAN puts Cu's and Ag's filled d levels too high, so such a compound's gap is typically 0.6 to 1.1 eV too narrow, and can close."], "caution": "Some of these results are doubtful; see the notes after them.", "structure": {"cell": {"a": 7.278, "b": 7.552, "c": 10.517}, "sites": [["Ag", "4e", 0, 0.25, 0.6302], ["Sc", "4a", 0, 0, 0], ["Ti", "4c", 0.25, 0.25, 0.25], ["S", "8h", 0, 0.0295, 0.2458], ["S", "8i", 0.2368, 0.25, 0.0192]], "relaxed_in": "r²SCAN", "starting_structure": "a calculated one from the Alexandria database"}, "values": {"electron_mass_mₑ": null, "hole_mass_mₑ": null}, "ground_state": {"method": "r²SCAN", "program": "dft", "energy_above_hull_meV_per_atom": 0, "magnetic_order": "none"}, "notes_on_the_results": {"notes": ["Electrons, whose edge lies at Γ: 0.33 mₑ along a, 0.44 along b and 0.57 along c, with a harmonic mean of 0.43. Their density-of-states mass, with all bands and valleys, is 0.35 mₑ. At the edge's own wavevector, the next band lies 0.30 eV higher. Among the states within 0.1 eV of the edge, that vertical distance falls to about 0.25 eV.", "Holes, whose edge lies at Γ: 0.17 mₑ along a, 0.49 along c and 1.28 along b, with a harmonic mean of 0.34. Their density-of-states mass, with all bands and valleys, is 0.41 mₑ. At the edge's own wavevector, the next band lies 0.15 eV lower. Among the states within 0.1 eV of the edge, that vertical distance falls to about 0.08 eV.", "With a gap under 0.1 eV the masses are unsure, since a slight error in the levels could close it, or change a light mass greatly."]}, "run_times": {"this_property": ["r²SCAN single point with band energies, 6 runs (14 atoms, 192 k-points): from 10 s (bands at 38 k-points) to 34 s (bands at 320 k-points) on 16 vCPUs (AMD EPYC), summing to 2.3 min.", "BoltzTraP2, band interpolation and Boltzmann transport (14 atoms, 6 bands, 622 irreducible k-points): 14 s on 4 vCPUs (Intel Xeon).", "Together these used 38 vCPU-minutes."]}}